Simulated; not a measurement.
{"formula": "OsAs2", "space_group": "Pnnm", "property": "relaxed structure and ground state", "method": {"name": "r²SCAN+rVV10", "program": "dft", "spin_orbit_shift_from": {"band gap": "r²SCAN+rVV10+SOC", "formation energy": "r²SCAN+rVV10+SOC"}, "in_general": "The crystal is relaxed with density functional theory in a plane-wave PAW code, using r²SCAN+rVV10, with spin. That is r²SCAN, a meta-GGA functional, with the nonlocal rVV10 term for dispersion forces. DFT starts from a learned potential's guess (PET-MAD or PET-OMat) where that lies near the starting structure, and from the starting structure too where the guess goes far. A few collinear magnetic orders are tried wherever a moment survives, and the relaxation keeps the starting symmetry unless such an order lowers it. All this is at 0 K, for perfectly ordered crystals, without zero-point energy, spin–orbit coupling or a Hubbard U."}, "structure": {"cell": {"a": 5.41, "b": 6.193, "c": 3.028}, "sites": [["Os", "2a", 0, 0, 0], ["As", "4g", 0.1706, 0.3663, 0]], "relaxed_in": "r²SCAN+rVV10", "starting_structure": "a measured one from the Crystallography Open Database", "before_relaxation": {"space_group": "Pnnm", "cell": {"a": 5.412, "b": 6.19, "c": 3.013}, "sites": [["Os", "2a", 0, 0, 0], ["As", "4g", 0.1701, 0.3671, 0]]}}, "values": {"volume_Å3_per_atom": 16.91, "density_g_per_cm3": 11.13, "formation_energy_eV_per_atom": -0.291, "cohesive_energy_eV_per_atom": 5.2, "band_gap_eV": 0.81, "least_direct_gap_eV": 1.07, "formation_energy_with_spin_orbit_eV_per_atom": -0.277, "band_gap_with_spin_orbit_eV": 0.77, "magnetic_order": "none"}, "measured": ["Measured at an unlisted temperature: a = 5.412 Å, b = 6.190 Å and c = 3.013 Å (Acta Chemica Scandinavica A 31, 253, 1977; COD 9009917). The relaxed volume is 0.5% larger. In the measured cell, the relaxed fractional coordinates put every atom within 0.01 Å of its measured place."], "notes_on_the_results": {"notes": ["Relaxed OsAs₂: space group Pnnm, 6 atoms in the primitive cell, 16.91 Å³ per atom, 11.13 g/cm³", "Neighbours: Os has 6 As (2 at 2.45 and 4 at 2.48 Å) and 2 Os at 3.03 Å [OsAs₆ octahedron, angles 75 to 105°]. As has 3 Os (1 at 2.45 and 2 at 2.48 Å) and 1 As at 2.48 Å.", "Formation energy: −0.291 eV per atom, from hcp Os (space group P6_3/mmc) and grey As (space group R-3m).", "Magnetism: no moments survive from a start with parallel spins.", "Band gap (r²SCAN+rVV10): 0.81 eV, indirect, from a point near k = (0, 0.39, 0.19) to a point near k = (0, 0, 0.2). The least direct gap is 1.07 eV, at a point near k = (0.01, 0.26, 0.22). Here k is in the reciprocal axes of the conventional cell.", "Band gap in r²SCAN+rVV10, with spin–orbit coupling: 0.77 eV, against 0.81 eV without it. With it the least direct gap is 1.01 eV.", "In r²SCAN+rVV10 the coupling raises the formation energy by 0.014 eV per atom, to −0.277."]}, "run_times": {"this_calculation": ["The learned potential PET-MAD, first guess at the structure, which DFT may not use (6 atoms): 12 s on 4 vCPUs (AMD EPYC).", "r²SCAN+rVV10 single point, 4 runs (6 atoms): from 4 s (108 k-points) to 8 s (384 k-points) on 4 vCPUs (AMD EPYC), summing to 25 s.", "r²SCAN+rVV10 relaxation (6 atoms, 168 k-points, 6 steps): 8 s on 4 vCPUs (AMD EPYC).", "r²SCAN+rVV10 single point with band energies (6 atoms, 224 k-points, bands at 228 k-points): 14 s on 16 vCPUs (AMD EPYC).", "r²SCAN+rVV10 single point with band energies, 2 runs (6 atoms, 224 k-points, bands at 32 k-points): 4 to 6 s each on 4 vCPUs (AMD EPYC).", "r²SCAN+rVV10+SOC single point with band energies (6 atoms, 108 k-points, bands at 17 k-points): 9 s on 4 vCPUs (AMD EPYC).", "Together these used 8.0 vCPU-minutes."]}}